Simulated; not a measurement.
{"formula": "OsOF4", "space_group": "P2_12_12_1", "property": "orbital make-up of the electronic states", "method": {"name": "r²SCAN+rVV10, with Löwdin's projections of the states", "program": "our DFT code", "known_error": "In our tests on 61 crystals, our DFT code and VASP agreed within 0.05 eV on a centre and 1 point on a share nine times in ten, but another choice of orbitals often changes a share by 10 to 60% of itself, and typically moves a centre by 0.1 eV, or by 0.3 for an early metal's d and 0.7 for a metal's p."}, "notes": ["Our DFT code projects the states on free atoms' orbitals, made orthogonal by Löwdin's method, and our own script averages over energy, so counts and shares are approximate.", "A shell's centre is the mean energy of the middle 80% of its filled states, over all its element's atoms, and its marks are the means around their 10% and 90% points. Its count includes its share of the bonds, so a formally empty shell has one too.", "What a shell has below the lowest energy that is counted, as in the 2s bands of N, O and F, is left out, so its count can be short.", "Energies are from the valence-band top, and states are counted down to −12 eV. A shell may have gaps between its marks, so its centre is a mean and needn't be a level. Weight in a distant band can pull a mark far out, and the centre too.", "The shares of the highest filled and the lowest empty state are means over any states that are degenerate with them. Those within 0.3 eV can differ, since a flatter band nearby can outweigh that state.", "The rest of the states lies in shells that aren't named, such as most elements' outer s, or in no orbital, as between the atoms. Most metals' empty p shells aren't projected on, so their neighbours' counts and shares take in part of that weight.", "These states are calculated without spin–orbit coupling, which would split Os 5d.", "The remaining notes are on the crystal's structure and ground state.", "A real form can lie above another if it is made at high pressure or temperature. DFT can also misrank two forms, as r²SCAN puts rutile above anatase, and hcp Co above bcc."], "caution": "The crystal's structure or ground state is in some doubt; see the notes after the results.", "values": {"filled_shells": {"Os 5d": {"electrons_per_atom": 4.9, "centre_eV": -5.42, "lower_mark_eV": -8.0, "upper_mark_eV": -0.2}, "O 2p": {"electrons_per_atom": 4.3, "centre_eV": -5.02, "lower_mark_eV": -7.4, "upper_mark_eV": -3.4}, "F 2p": {"electrons_per_atom": 5.5, "centre_eV": -4.69, "lower_mark_eV": -7.4, "upper_mark_eV": -3.1}}, "shares_within_0.3_eV_of_the_valence_band_top_percent": {"Os 5d": 62, "F 2p": 36, "the rest": 2}, "shares_within_0.3_eV_of_the_conduction_band_bottom_percent": {"Os 5d": 53, "O 2p": 29, "F 2p": 16, "the rest": 2}, "shares_of_the_highest_filled_state_percent": {"Os 5d": 61, "F 2p": 37, "O 2p": 1, "the rest": 2}, "shares_of_the_lowest_empty_state_percent": {"Os 5d": 53, "O 2p": 32, "F 2p": 14, "the rest": 2}}, "structure": {"cell": {"a": 5.401, "b": 9.471, "c": 12.445}, "sites": [["Os", "4a", 0.114, 0.2318, 0.2942], ["Os", "4a", 0.1497, 0.4828, 0.988], ["O", "4a", 0.0792, 0.5735, 0.5297], ["O", "4a", 0.1445, 0.819, 0.2282], ["F", "4a", 0.0657, 0.8436, 0.464], ["F", "4a", 0.1094, 0.1022, 0.5488], ["F", "4a", 0.0909, 0.5749, 0.1356], ["F", "4a", 0.1288, 0.1124, 0.1756], ["F", "4a", 0.1365, 0.4021, 0.8519], ["F", "4a", 0.1551, 0.3437, 0.4327], ["F", "4a", 0.1296, 0.869, 0.8573], ["F", "4a", 0.1556, 0.651, 0.7291]], "relaxed_in": "r²SCAN+rVV10", "starting_structure": "a calculated one from the Materials Project"}, "ground_state": {"method": "r²SCAN+rVV10", "program": "our DFT code", "energy_above_hull_meV_per_atom": 60, "magnetic_order": "none"}, "notes_on_the_results": {"notes": ["The remaining notes are on the crystal's structure and ground state.", "The crystal lies 60 meV per atom above another structure of this formula, one built by analogy with a form of WOF₄, in space group C2/m.", "At its size, the gap in r²SCAN+rVV10 is typically 20 to 40% too narrow, by our tests, and can be under half the real one."]}, "run_times": {"this_property": ["Our DFT code, r²SCAN+rVV10 single point with density of states (48 atoms, 54 k-points, 300-point k-mesh for the density of states): 2.5 min on 16 vCPUs (AMD EPYC)."]}}